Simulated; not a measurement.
{"formula": "Ca2Hf3O8", "space_group": "C2/m", "property": "spin–orbit splittings at the band edges", "method": {"name": "r²SCAN with spin–orbit coupling", "program": "dft", "known_error": "In our tests on 11 semiconductors with no atom heavier than tellurium, r²SCAN's split-off energies were typically 5% under the measured ones (in Carrier and Wei, arXiv:cond-mat/0403409), while its gaps are usually too narrow, and its spin splittings have had only one test against measurement (Sakano et al., arXiv:1205.3005)."}, "notes": ["The bands, and so the gap, were made self-consistent with spin–orbit coupling, with no atom moved.", "The crystal has an inversion, which with time reversal keeps every level twofold, so no band's spins are split.", "Coordinates of k are in the reciprocal axes of the conventional cell.", "The remaining notes are on the crystal's structure and ground state.", "The gap in r²SCAN is typically 20 to 30% too narrow, by our tests."], "caution": "The crystal's structure or ground state is in some doubt; see the notes after the results.", "values": {"r²SCAN_gap_without_the_coupling_eV": 4.73, "r²SCAN_gap_with_the_coupling_eV": 4.72, "valence_top_at": "near k = (0, 0.56, 0)", "conduction_bottom_at": "zone-boundary point k = (0, 0, 0.5)", "valence_spin_splitting_meV": 0, "valence_spin_splitting_coefficient_α_eV_Å": 0, "conduction_spin_splitting_meV": 0, "conduction_spin_splitting_coefficient_α_eV_Å": 0}, "structure": {"cell": {"a": 11.298, "b": 6.449, "c": 5.379, "beta": 110.98}, "sites": [["Ca", "4i", 0.2796, 0, 0.8479], ["Hf", "2a", 0, 0, 0], ["Hf", "4h", 0, 0.2639, 0.5], ["O", "4i", 0.1012, 0, 0.4127], ["O", "4i", 0.396, 0, 0.5654], ["O", "8j", 0.1099, 0.2192, 0.8969]], "relaxed_in": "r²SCAN", "starting_structure": "a calculated one, made by putting other elements into a structure from the Materials Project or the Crystallography Open Database and relaxing it with the learned potential PET-OMat"}, "ground_state": {"method": "r²SCAN", "program": "dft", "energy_above_hull_meV_per_atom": 62, "magnetic_order": "none"}, "notes_on_the_results": {"notes": ["Without the coupling, neither edge is a threefold level that lies clear of the other bands, so no split-off energy is given.", "The remaining notes are on the crystal's structure and ground state.", "Learned potentials relaxed some other structures of this formula and put them higher, and DFT didn't calculate them, so one may still be lower."]}, "run_times": {"this_property": ["r²SCAN+SOC single point with band energies (13 atoms, 60 k-points, with a search for the band edges over many further k-points): 14 s on 16 vCPUs (AMD EPYC)."]}}